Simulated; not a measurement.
{"formula": "MgTiAuIn", "space_group": "P4mm", "property": "plasma frequency and Fermi velocity", "method": {"name": "r²SCAN", "program": "The DFT code and BoltzTraP2 26.3.1", "known_error": "In our tests on 28 metals, its plasma frequencies missed the measured ones by 13% in the median and were mostly too high, most of all in the magnets Fe and FeSn, at 1.7 and 2.6 times the measured."}, "notes": ["BoltzTraP2 interpolated the bands from 330 irreducible k-points. The sums over the Fermi surface are at 300 K, without spin–orbit coupling, averaged over magnetic domains. The plasma frequency is Drude's, unscreened. All electrons are taken to have one mean free path λ, which isn't calculated. Correlations that make electrons heavier are left out.", "These are the figures of the magnetic order that is given, and can change much with that order.", "The remaining notes are on the crystal's structure and ground state.", "r²SCAN can give a metal moments that are too large, or that the real one lacks, and can choose the wrong order."], "caution": "The crystal's structure or ground state is in some doubt; see the notes after the results.", "structure": {"cell": {"a": 3.15, "c": 7.683}, "sites": [["Mg", "1a", 0, 0, 0], ["Ti", "1a", 0, 0, 0.441], ["Au", "1b", 0.5, 0.5, 0.2224], ["In", "1b", 0.5, 0.5, 0.708]], "relaxed_in": "r²SCAN", "starting_structure": "a calculated one from the Alexandria database"}, "values": {"plasma_frequency_eV": 2.73, "rms_fermi_velocity_1e5_m_per_s": 3.85, "resistivity_times_mean_free_path_1e-16_ohm_m2": 27.8, "lowest_plasma_frequency_eV": 2.46, "highest_plasma_frequency_eV": 2.85, "resistivity_times_mean_free_path_along_best_axis_1e-16_ohm_m2": 26.2, "resistivity_times_mean_free_path_along_worst_axis_1e-16_ohm_m2": 31.9}, "ground_state": {"method": "r²SCAN", "program": "dft", "energy_above_hull_meV_per_atom": 73, "magnetic_order": "antiferromagnetic", "kind_of_order_is_decided_in_this_method": false}, "notes_on_the_results": {"notes": ["The plasma frequency is 2.85 eV in the ab plane and 2.46 along c, with a root mean square of 2.73. On their own k-mesh, these sums have 0.37 states per eV and atom at the Fermi level.", "The resistivity times λ is 26.2 × 10⁻¹⁶ Ω m² in the ab plane and 31.9 along c, with a harmonic mean of 27.8.", "The remaining notes are on the crystal's structure and ground state.", "The magnetic order is undecided, since the lowest states are too close to rank with confidence.", "In its magnetic order, a distortion shifts atoms by up to 0.08 Å, which is averaged out in the structure that is given."]}, "run_times": {"this_property": ["r²SCAN single point with band energies, 5 runs (16 atoms, 768 k-points, spin-polarised): from 89 s (bands at 54 k-points) to 3.2 min (bands at 320 k-points) on 16 vCPUs (AMD EPYC), summing to 12 min.", "BoltzTraP2, band interpolation and Boltzmann transport, 3 runs (16 atoms): from 4 s (18 bands, 54 irreducible k-points) to 6 s (20 bands, 330 irreducible k-points) on 4 vCPUs (Intel Xeon), summing to 15 s.", "Together these used 3.1 vCPU-hours."]}}